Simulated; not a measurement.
{"formula": "Ca2Al2O5", "space_group": "Ima2", "property": "point defect", "of": {"defect": "Li on Ca's site"}, "method": {"name": "r²SCAN supercell at one k-point, searched from several starting structures in PBEsol, corrected for its size, and set against HSE06's band edges, with the energies of the states that are stable or nearly so from a larger supercell of 216 atoms", "program": "VASP 6.6.1, with our DFT code for the band edges and the permittivity, and pydefect 0.10.1 for the correction", "known_error": "Twenty-four acceptors' levels were 0.26 eV from measured ones on average, and mostly too deep, and localised holes were up to 0.8 eV too deep; formation energies were 0.5 eV off for Schottky and Frenkel pairs, nearly all in halides, and a like calculation of neutral oxygen vacancies was 0.8 eV off; those tests had no larger supercell, with which 21 acceptors' error fell from 0.22 to 0.16 eV."}, "notes": ["Charges from +1 to −1 were calculated, in a supercell of 90 atoms whose images lie 11.0 Å apart. There, at one mean-value k-point, away from Γ, VASP relaxed 29 defect structures with PBEsol, and then, with r²SCAN, the best at each charge that the defect held. A relaxation stops, often at its first step in the second functional, once it is predicted to gain under 4 meV more in the first or 8 meV in the second, and that gain is counted. One that runs out of steps may have up to 50 meV left. The size correction (after Kumagai and Oba) uses a static permittivity of 9.8 to 14.3 by axis.", "The remaining notes are on the crystal's structure and ground state.", "The measured crystal that matches it was made under high pressure, and may be only metastable at normal pressure.", "The gap in r²SCAN is typically 20 to 30% too narrow, by our tests."], "caution": "Some of these results are doubtful; see the notes after them.", "values": {"host_band_gap_eV": 5.3, "stable_charges": [0, -1], "further_charges_may_be_stable": true, "transition_levels": [{"charges": "0/-1", "above_valence_band_eV": 1.09, "below_conduction_band_eV": 4.21, "kind": "hole localised at the defect"}], "formation_energy_with_fermi_level_at_valence_band_top_eV": {"+1": 2.17, "0": 1.67, "-1": 2.76}, "formation_energy_with_fermi_level_in_mid_gap_eV": 0.11, "growth_for_these_energies": {"favours_the_defect": "most", "chemical_potentials_from_elements_at_0_K_eV": {"Li": -2.87, "Ca": -5.34}, "in_equilibrium_with": ["O₂ gas at 1000 K and 1 bar", "solid LiAlO₂ from the Materials Project"]}, "unpaired_electrons": {"0": 1, "-1": 0}, "capture_of_a_carrier": {"charge_before": 0, "captures": "electron", "zero_phonon_line_eV": 4.21, "relaxation_energy_eV": 1.17, "mean_phonon_energy_meV": 68, "huang_rhys_factor": 17.2, "classical_barrier_to_nonradiative_capture_eV": 1.97, "emission_peak_if_radiative_eV": 3.04, "emission_width_at_300_K_eV": 0.71}}, "structure": {"cell": {"a": 14.374, "b": 5.404, "c": 5.228}, "sites": [["Ca", "8c", 0.1074, 0.0245, 0], ["Al", "4a", 0, 0, 0.4936], ["Al", "4b", 0.25, 0.5744, 0.0427], ["O", "4b", 0.25, 0.6365, 0.3791], ["O", "8c", 0.0104, 0.7477, 0.2447], ["O", "8c", 0.1412, 0.0562, 0.4792]], "relaxed_in": "r²SCAN", "starting_structure": "a measured one from the Crystallography Open Database"}, "ground_state": {"method": "r²SCAN", "program": "our DFT code", "energy_above_hull_meV_per_atom": 0, "magnetic_order": "none"}, "notes_on_the_results": {"notes": ["Aligned by the mean electrostatic potential, HSE06's valence-band top lies 0.80 eV below r²SCAN's, and its conduction-band bottom 0.18 eV above r²SCAN's, whose gap is 4.33 eV with the supercell's settings. Unless it is said below, a deep level stays put while those edges move, so its depth changes by that edge's shift.", "With r²SCAN, VASP also relaxed the states that are stable or nearly so in a larger supercell, of 216 atoms whose images lie 14.4 Å apart, and corrected them likewise. That changed their energies by −0.04 eV at 0 with the hole trapped and 0.00 eV at −1. The results include those changes, while the structures, the relaxation that follows a capture and any other state's energy are the first cell's. Counting from the valence-band top, the first cell alone gave (0/−1) at 1.05 eV.", "At the level (0/−1) the hole is localised on a single O (one with 2 Al and 3 Ca neighbours). Its energy is taken from the orbital that it empties, in the distorted cell with that orbital filled, since r²SCAN would spread it out, and moves with the valence-band top from r²SCAN to HSE06. It isn't known whether the defect can turn positive, since no starting structure put a second hole into the first one's distortion.", "At a charge of −1, it has 6 O at 2.06 to 2.86 Å, where Ca had 8 O at 2.32 to 2.77 Å (of which 2 O are now 2.65 Å away), and lies 0.3 Å off the site. At a charge of 0 the defect has the localised hole. 55% of its orbital is on one O, with 32% in all on two more O nearby. The first O's 2 bonds to Al, of 1.87 Å, lengthen by 0.06 Å, and its 3 bonds to Ca, of 2.39 to 2.42 Å, lengthen by between 0.07 and 0.12 Å. Farther out, one Li at 2.66 Å moves most, by 0.22 Å.", "At a charge of +1 it or the atoms near it can rearrange, but the best such structure that was found misses being stable by 0.49 eV where it comes nearest: it has 6 O at 2.01 to 2.66 Å, where Ca had 8 O at 2.32 to 2.77 Å (of which 2 O are now 2.74 to 3.05 Å away), and lies 0.4 Å off the site, and one O atom has moved 1.1 Å towards the defect's site, and two O have formed a bond of 1.55 Å.", "At a charge of 0 the defect can capture an electron from the conduction-band bottom, which frees 4.21 eV. The atoms then move, by 1.8 amu^½ Å in mass-weighted distance, and give 1.17 eV to phonons, so the emission peaks at 3.04 eV. Of that relaxation, 0.41 eV is the correction for the cell's size, mostly for the ions' polarisation beyond it. The motion and its forces are only those within the cell. By the forces that set off that motion, the phonons' mean energy is 68 meV, and so the Huang–Rhys factor is 17. That makes the band 0.66 eV wide at half its height in the cold, and 0.71 eV at 300 K. The two states' parabolas cross 2.0 eV up, which is the classical barrier to capture without light. Any error in HSE06's gap passes into these energies. Stiff modes rule the phonons' mean energy, so the Huang–Rhys factor is a lower bound. The electron is taken from its band's edge, though by this method it first traps itself in this crystal, by perhaps 0.49 eV, which would lower the zero-phonon line by as much. In our tests in GaN, this method's emission peaks were 0.15 to 0.9 eV too low.", "By this method a hole also traps itself in the perfect crystal, by 0.44 eV, so no more than the rest of its depth binds it to the defect.", "O₂ is taken as no richer than at 1000 K and 1 bar, and all else is at 0 K. With the Fermi level less than 2.54 eV below the conduction-band bottom its energy is below zero, so it would form until it had pushed the Fermi level back.", "Only the nearest neighbours are listed, so longer bonds may be left out. HSE06 often makes so wide a gap too narrow, by a few tenths of an eV or, in the widest, by over 2 eV, so levels may lie further from one edge or both than is given, and one just inside the true gap may be missed. The edges' error also passes into the formation energies of charged states, and of those with a shallow or localised carrier."]}, "run_times": {"this_property": ["Our DFT code, r²SCAN single point (18 atoms, 72 k-points): 12 s on 4 vCPUs (AMD EPYC).", "Our DFT code, HSE06 single point with band energies (18 atoms, 32 k-points, bands at 2 k-points): 44 s on 16 vCPUs (AMD EPYC).", "Our DFT code, r²SCAN single point with band energies (18 atoms, 128 k-points, bands at 4 k-points): 16 s on 4 vCPUs (AMD EPYC).", "Our DFT code, r²SCAN DFPT Γ-point phonons, permittivity and Born charges with their ground state (18 atoms, 72 k-points, further k-points of its own for the field's response): 36 s on 16 vCPUs (AMD EPYC).", "pydefect, finite-size charge corrections, 40 runs: 2 to 5 s each on 4 vCPUs (AMD EPYC), summing to 1.8 min.", "Its runs, timed or not, include those on the perfect crystal, and any on an element, but not those behind its hull of competing phases."]}}